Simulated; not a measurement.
{"formula": "HfS2", "space_group": "P6_3/mmc", "property": "point defect", "of": {"defect": "interstitial Hf"}, "method": {"name": "HSE06 supercell at one k-point, with the atoms held where r²SCAN+rVV10 left them after a search in PBEsol, and corrected for its size", "program": "VASP 6.6.1, with our DFT code for the band gap and the permittivities, and pydefect 0.10.1 for the correction", "known_error": "This sort of defect wasn't checked systematically, but donors' levels deeper than 0.1 eV were 0.3 eV from measured ones on average, and anion vacancies' 0.5 eV."}, "notes": ["Charges from +4 to +2 were calculated, in a supercell of 54 atoms whose images lie 10.9 Å apart. There, at one mean-value k-point, away from Γ, VASP relaxed eleven defect structures with PBEsol, and then, with r²SCAN+rVV10, the best at each charge that the defect held. A relaxation stops, often at its first step in the second functional, once it is predicted to gain under 4 meV more in the first or 8 meV in the second, and that gain is counted. One that runs out of steps may have up to 50 meV left. The size correction (after Kumagai and Oba) uses a static permittivity of 4 to 32 by axis.", "Where Hf has a partly filled d or f shell, its levels are less sure, since its structures and spins come from semilocal functionals, and a hybrid too can misplace such a shell.", "Only the nearest neighbours are listed, so longer bonds may be left out.", "The remaining notes are on the crystal's structure and ground state.", "The gap in r²SCAN+rVV10 is typically 20 to 30% too narrow, by our tests."], "caution": "Some of these results are doubtful; see the notes after them.", "structure": {"cell": {"a": 3.63, "c": 12.9}, "sites": [["Hf", "2a", 0, 0, 0], ["S", "4f", "1/3", "2/3", 0.1114]], "relaxed_in": "r²SCAN+rVV10", "starting_structure": "a calculated one from the Alexandria database"}, "values": {"host_band_gap_eV": 1.88, "stable_charges": null, "transition_levels": [{"charges": "+4/+3", "above_valence_band_eV": null, "below_conduction_band_eV": null}, {"charges": "+3/+2", "above_valence_band_eV": null, "below_conduction_band_eV": null}, {"charges": "+2/+1", "above_valence_band_eV": null, "below_conduction_band_eV": null}, {"charges": "+1/0", "above_valence_band_eV": null, "below_conduction_band_eV": null}]}, "ground_state": {"method": "r²SCAN+rVV10", "program": "our DFT code", "energy_above_hull_meV_per_atom": 26, "magnetic_order": "none"}, "notes_on_the_results": {"notes": ["VASP then ran HSE06 on two of the defect's structures and on the perfect cell, with the atoms held. Those are the states that were stable in r²SCAN or might become so, with any other spin that lay lowest in PBEsol but that neither of the two could hold, and the hybrid hasn't tested any other charge. The valence-band top is the perfect cell's highest level, moved by r²SCAN's step from its k-point to the true top, and the gap of 1.9 eV is HSE06's by our DFT code. These values leave out spin–orbit coupling, which narrows the ground state's gap by 0.03 eV.", "As the Fermi level rises through the gap, the defect's charge seems to go from +4 to +3, then +2, then +1, then 0. (+4/+3) isn't settled: at a charge of +3, no state was found that holds its electron, but with a calculated band mass of 0.52 free-electron masses that would be bound too tightly for a hydrogen-like model. (+3/+2) isn't settled: at a charge of +3, no state was found that holds its electron, but with a calculated band mass of 0.52 free-electron masses that would be bound too tightly for a hydrogen-like model. (+2/+1) isn't settled: at a charge of +2, a further electron may well be held like the one before it, but this method can't show by how much. (+1/0) isn't settled: at a charge of +1, a further electron may well be held like the one before it, but this method can't show by how much. It isn't known whether the defect can turn negative.", "Counting from the valence-band top, the study from r²SCAN+rVV10's energies, in the same gap, has (+4/+3) not settled; (+3/+2) not settled; (+2/+1) not settled; (+1/0) not settled. Not all of that study's levels are settled.", "At a charge of +4, it has 6 S at 2.58 Å.", "These further numbers aren't settled. By HSE06's own states, at +4 and +3, (+4/+3) lies 0.44 eV inside the conduction band. The energy of so spread an electron depends on the cell. At its one k-point, the perfect crystal's lowest empty level lies 0.27 eV above the conduction-band bottom, and the electron gains up to 0.10 eV by exchange with itself.", "The remaining notes are on the crystal's structure and ground state.", "The crystal lies 26 meV per atom above another structure of this formula, in space group P-3m1."]}, "run_times": {"this_property": ["Our DFT code, r²SCAN single point, 2 runs (6 atoms): 3 s (98 k-points) and 3 s (300 k-points) on 4 vCPUs (AMD EPYC).", "Our DFT code, r²SCAN single point with band energies, 3 runs (6 atoms): from 4 s (98 k-points, bands at 35 k-points) to 8 s (192 k-points, bands at 4 k-points) on 4 vCPUs (AMD EPYC), summing to 17 s.", "Our DFT code, HSE06 single point with band energies (6 atoms, 192 k-points, bands at 1 k-point): 39 s on 16 vCPUs (AMD EPYC).", "Our DFT code, r²SCAN DFPT Γ-point phonons, permittivity and Born charges with their ground state (6 atoms, 192 k-points, 576-point k-mesh for the density and further k-points of its own for the field's response): 39 s on 16 vCPUs (AMD EPYC).", "pydefect, finite-size charge corrections, 17 runs: 2 to 3 s each on 4 vCPUs, summing to 40 s.", "Its runs, timed or not, include those on the perfect crystal, and the semilocal search for the defect's structures."]}}